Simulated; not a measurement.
{"formula": "Co12Pt17", "space_group": "I-43m", "property": "relaxed structure and formation energy", "method": {"name": "r²SCAN", "program": "our DFT code", "known_error": "On magnetic metals in our tests, it missed measured formation enthalpies by 0.08 eV per atom and volumes by 2% on average. Its competing phases and elements may have used any of our builds. Put on one zero, their energies agreed within 0.13 meV per atom in nine of ten, but about one magnetic run in fifty ended in another state."}, "notes": ["A learned potential took the relaxation's first steps, and DFT finished it. No distortion of lower symmetry was looked for, except any that an order of spins or orbitals brings, so the crystal may be unstable against one.", "The values with spin–orbit coupling rest on a further run, with no atom moved and the spins started along c. All the others leave it out. In our tests on six compounds, our DFT code and VASP differed by 0.01 eV per atom on average in the coupling's effect on the formation energy.", "The hull is built from a list of measured and predicted phases of these elements, in the same method. Most of those were relaxed by a learned potential and then loosely by DFT, which in a few left the potential's cell as it was.", "In our tests the cohesive energies of 22 transition metals missed by 0.4 eV per atom on average, and a compound carries its elements' errors in proportion.", "The states at the Fermi level are averaged over about 0.1 eV.", "A label such as Pt1 counts that element's sites, in the structure's order.", "The formation energy is relative to ferromagnetic fcc Co (lower in r²SCAN than its usual form) and fcc Pt.", "Our list of phases has no other structure of this formula, so none was compared.", "r²SCAN puts the magnetic metals Cr, Fe and Co too low in energy beside many of their compounds, so one that has been made can seem unstable, most of all where that element is among its competing phases. In our tests, the formation energies of CoSb, Co₂P, Zr₂Co, HfCo₂, FeGe, FeSi and Cr₃Si lay about 0.1 to 0.2 eV per atom above measured ones, but those of Pt's alloys with Cr or Fe (CrPt₃, FePt, FePt₃ and Fe₃Pt) lay about as far below.", "r²SCAN can give a metal moments that are too large, or that the real one lacks, and can choose the wrong order."], "values": {"formation_energy_eV_per_atom": -0.078, "energy_above_hull_meV_per_atom": 67, "cohesive_energy_eV_per_atom": 5.36, "band_gap_eV": 0.0, "states_at_fermi_level_per_eV_per_atom": 0.71, "unenhanced_sommerfeld_coefficient_mJ_per_K2_per_mol_of_atoms": 1.67, "density_g_per_cm3": 16.78, "volume_Å3_per_atom": 13.73, "magnetic_order": "ferromagnetic", "kind_of_order_is_decided_in_this_method": true, "net_moment_μB_per_formula_unit": 31.9, "formation_energy_with_spin_orbit_eV_per_atom": -0.064, "band_gap_with_spin_orbit_eV": 0.0, "states_at_fermi_level_with_spin_orbit_per_eV_per_atom": 0.73, "dimensions_of_bonding": 3, "is_polar": false, "nearest_neighbours_Å": {"Co–Co": 2.34, "Co–Pt": 2.55, "Pt–Pt": 2.71}, "neighbours": {"Co": "3 Co (1 at 2.34 and 2 at 2.41 Å) and 9 Pt (8 at 2.55 to 2.86 and 1 at 3.22 Å) [distorted icosahedron]", "Pt1": "4 Pt at 2.71 Å and 12 Co at 2.79 Å", "Pt2": "9 Co (6 at 2.68 and 3 at 3.22 Å) and 7 Pt (1 at 2.71, 3 at 2.75 and 3 at 3.08 Å)", "Pt3": "5 Co (1 at 2.55, 2 at 2.61 and 2 at 2.86 Å) and 8 Pt at 2.75 to 3.08 Å"}, "lowest_mixture_of_other_formulas": [{"formula": "CoPt2", "space_group": "I4/mmm", "share_of_atoms": 0.807, "formation_energy_eV_per_atom": -0.152, "structure_is_from": "Alexandria"}, {"formula": "Co3Pt", "space_group": "P6_3/mmc", "share_of_atoms": 0.193, "formation_energy_eV_per_atom": -0.117, "structure_is_from": "the Materials Project"}], "energy_above_that_mixture_meV_per_atom": 67}, "structure": {"cell": {"a": 9.268}, "sites": [["Co", "24g", 0.0891, 0.0891, 0.2731], ["Pt", "2a", 0, 0, 0], ["Pt", "8c", 0.331, 0.331, 0.331], ["Pt", "24g", 0.1467, 0.1467, 0.5363]], "relaxed_in": "r²SCAN", "before_relaxation": {"source": "a calculated one from the Alexandria database", "space_group": "I-43m", "cell": {"a": 9.33}, "sites": [["Co", "24g", 0.0889, 0.0889, 0.2728], ["Pt", "2a", 0, 0, 0], ["Pt", "8c", 0.3302, 0.3302, 0.3302], ["Pt", "24g", 0.1462, 0.1462, 0.537]]}}, "run_times": {"relaxation_and_ground_state": ["The learned potential PET-OMat, first guess at the structure, which DFT may not use (29 atoms): 9 s on 4 vCPUs (AMD EPYC).", "Our DFT code, r²SCAN single point, 9 runs: from 28 s (29 atoms, 3×3×3 k-mesh, spin-polarised) to 3.3 min (29 atoms, 5×5×5 k-mesh, spin-polarised, light settings) on 4 vCPUs, summing to 16 min.", "Our DFT code, r²SCAN single point, 6 runs (spin-polarised): from 33 s (29 atoms, 6×6×6 k-mesh) to 15 min (58 atoms, 108 k-points) on 16 vCPUs, summing to 28 min.", "Our DFT code, r²SCAN single point (58 atoms, 54 k-points, spin-polarised, light settings): 6 s on one H100 GPU.", "Our DFT code, r²SCAN relaxation (29 atoms, 5×5×5 k-mesh, spin-polarised, 4 steps): 5 s on one H100 GPU.", "Our DFT code, r²SCAN relaxation, 2 runs (58 atoms, spin-polarised): 2.4 min (54 k-points, 7 steps) and 3.9 min (48 k-points, 5 steps) on 16 vCPUs (AMD EPYC).", "Our DFT code, r²SCAN single point (29 atoms, 5×5×5 k-mesh, spin-polarised, light settings): 34 s on 16 vCPUs (AMD EPYC).", "Our DFT code, r²SCAN single point with band energies (29 atoms, 6×6×6 k-mesh, bands at 29 k-points, spin-polarised): 58 s on 16 vCPUs (AMD EPYC).", "Our DFT code, r²SCAN single point with density of states (29 atoms, 4×4×4 k-mesh, 8×8×8 k-mesh for the density of states, spin-polarised): 4 s on one H100 GPU.", "Our DFT code, r²SCAN+SOC single point with density of states (29 atoms, 4×4×4 k-mesh, 8×8×8 k-mesh for the density of states): 71 s on one H100 GPU.", "Together these used 11 vCPU-hours and 85 s of an H100."]}}